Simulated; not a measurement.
{"material": "amorphous SiO₂/largely crystalline HfO₂ with an oxide layer of 50% In and 50% Sn", "family": "dipole layers between amorphous silica and largely crystalline hafnia", "design": {"dopant": "Sn", "codopant": "In", "share": 50}, "added_cations_1e14_per_cm2": {"In": 3.63, "Sn": 3.63}, "method": "Learned potentials made this structure. NEP89 quenched the two films, and PET-MAD relaxed them, and then, with every mass set to 25 u, melted the middle of the stack at 5000 K, held it at 3200 K for 4.5 ps, cooled it to 1400 K in 9 ps and then to 100 K, and relaxed it. r²SCAN at 500 eV (PAW, Γ point, dipole correction) then relaxed it for up to 12 steps, towards 0.12 eV/Å. Atoms tagged 0 stayed where the potentials put them, and those tagged 2 moved as one body. The undoped stacks' and crystalline oxides' values were calculated beforehand in the DFT code, with the same PAW files. A threshold shift is the vacuum step of a blank, which is the same stack with a layer of HfO₂, less this stack's.", "check_against_measurements": "This method missed its check: for six elements, differences between mean shifts were 0.32 V off, where 0.25 was allowed and predicting no change gives 0.44. That supports a large change's direction, and not its size. The other quantities are unchecked. No measured shift was compared for In. No measured shift was compared for Sn.", "limits": "There is no silicon channel, gate metal or fixed charge, and the layer was put at the interface by hand. The potentials have no explicit long-range electrostatics. PET-MAD's energies favour large dipoles more than r²SCAN's do, so it probably exaggerates differences between layers. The slab's free faces can set its gap. The melt's height is fixed by an assumed volume for each oxide, which the added thickness mostly repeats.", "note": "This is one small glass. Its step scatters from glass to glass by 0.6 to 1.2 V, depending on the layer, so only the mean of many is a prediction. A state's shares are as the DFT code divides it among the atoms, and another division would give other shares.", "zero_of_the_shifts": "The blank only adds HfO₂ to HfO₂, which should shift nothing, yet its vacuum step lies 0.26 ± 0.05 V from that of the stack with no layer, for an unknown cause. So the zero of these shifts is unsure by about that much, and those from the blank were mostly more negative than the measured ones. This layer's mean shift is negative from the blank and positive from the stack with no layer, so the calculation doesn't show which way it moves a threshold.", "threshold_shift_of_all_cells_V": {"mean": -0.106, "standard_error": 0.069, "cells": 125, "mean_from_the_stack_with_no_layer": 0.149}, "r2SCAN": {"vacuum_step_hafnia_less_silica_eV": -1.298, "slab_gap_eV": 2.718, "highest_filled_state_shares": {"O": 0.95, "Si": 0.0, "Hf": 0.03, "In": 0.01, "Sn": 0.01}, "lowest_empty_state_shares": {"O": 0.56, "Si": 0.04, "Hf": 0.04, "In": 0.28, "Sn": 0.08}, "threshold_shift_V": -0.347, "largest_force_left_eV_per_angstrom": 0.15, "dopants": {"In": {"effective_coordination_number": 4.56, "oxygen_bond_angstrom": 2.095, "share_of_its_oxygens_on_Si": 0.35, "share_of_its_oxygens_on_Hf": 0.71}, "Sn": {"effective_coordination_number": 5.49, "oxygen_bond_angstrom": 2.064, "share_of_its_oxygens_on_Si": 0.33, "share_of_its_oxygens_on_Hf": 0.71}}, "Si_O_Si_bridges": 42, "oxygens_on_one_Si": 12, "O_O_bonds": 0}, "structure_from_the_learned_potentials": {"cell_angstrom": [10.5, 10.5, 29.0], "elements": "O O O O O O Si Si Si O O O Si O Si Si Si Si O O O O O Si O O O Si O O Si O O O Si O O O Si O O Si O O O O O Si Si O Si O O O O O Si O O Si O Si O Si Si Si O O Si O O O O Hf Hf O Hf Hf O O Hf O O O Hf O O O O O O O Hf O Hf O O O O O Hf Hf O O O Hf Hf Hf O Hf O Hf O O O Hf O Hf O O O O O Hf O O O O O Hf O O Hf O Hf O O O Hf O O Hf Hf O O O O O In Sn O O O O O Sn In O In O Sn O Sn O In O", "tags": "1100110000001101000110000111010110110110110000010000101110000101010101111222211212222121212221212122212221121111211212122121111222121111111122121111111111111111111111", "positions_angstrom": [[0.032, 5.365, 12.466], [3.429, 5.304, 10.767], [2.245, 6.961, 5.954], [9.739, 0.756, 5.168], [2.021, 1.09, 11.05], [7.486, 10.499, 9.96], [4.377, 3.445, 6.736], [8.325, 4.834, 6.516], [2.793, 5.748, 6.883], [3.972, 4.904, 6.104], [1.731, 2.239, 8.806], [9.006, 8.667, 5.496], [4.522, 8.93, 11.295], [5.555, 6.052, 9.426], [6.05, 4.673, 8.744], [8.518, 0.792, 10.952], [5.438, 9.182, 6.572], [8.047, 7.608, 6.293], [8.058, 1.578, 6.939], [3.601, 2.214, 12.843], [8.883, 7.447, 12.34], [2.16, 9.079, 7.705], [0.265, 2.458, 6.744], [9.608, 6.411, 8.527], [4.755, 3.789, 8.296], [7.02, 3.867, 9.757], [9.788, 8.979, 14.435], [0.982, 1.061, 9.822], [3.973, 8.956, 5.897], [6.158, 1.276, 13.565], [6.451, 1.424, 6.816], [7.891, 2.175, 11.57], [2.352, 4.904, 13.572], [10.213, 9.863, 7.375], [9.227, 5.965, 11.713], [1.078, 2.894, 12.557], [1.187, 9.284, 5.297], [5.895, 8.172, 11.708], [4.727, 1.776, 14.068], [9.506, 5.06, 7.629], [9.463, 6.127, 10.112], [0.815, 4.27, 13.366], [5.422, 9.258, 8.215], [1.712, 4.614, 7.354], [3.032, 2.526, 6.622], [6.487, 8.022, 6.166], [5.645, 2.652, 6.104], [3.977, 6.436, 9.702], [9.346, 2.083, 6.078], [3.34, 6.514, 8.195], [2.411, 8.58, 6.169], [6.914, 4.845, 7.363], [3.694, 7.902, 10.335], [8.411, 7.38, 7.902], [0.832, 9.922, 9.608], [9.904, 1.338, 10.252], [2.059, 1.592, 12.567], [0.404, 7.352, 8.298], [8.251, 6.157, 5.579], [1.647, 2.975, 7.377], [6.047, 0.08, 6.013], [8.778, 8.808, 13.211], [5.942, 1.275, 8.349], [7.18, 3.635, 11.347], [10.173, 9.781, 5.754], [5.96, 10.43, 9.268], [8.738, 3.546, 5.594], [4.892, 10.31, 10.482], [0.667, 8.96, 8.319], [5.747, 3.651, 12.063], [7.345, 9.031, 14.034], [4.768, 3.228, 14.82], [1.942, 4.268, 20.027], [2.015, 4.568, 22.3], [9.012, 4.561, 22.306], [0.264, 0.426, 22.008], [0.269, 7.151, 23.401], [7.316, 8.122, 19.681], [5.544, 9.565, 20.204], [7.267, 5.677, 22.021], [8.867, 0.271, 18.54], [7.267, 0.428, 22.015], [5.518, 6.007, 23.832], [0.248, 3.148, 21.817], [3.765, 1.898, 23.401], [0.08, 1.379, 18.107], [2.014, 0.758, 23.818], [4.117, 4.151, 18.213], [5.512, 3.196, 23.786], [3.974, 1.576, 17.946], [2.024, 8.451, 23.764], [3.783, 8.4, 21.813], [0.26, 1.899, 23.4], [8.056, 4.87, 11.957], [3.774, 7.153, 23.4], [7.173, 9.524, 18.208], [9.019, 8.448, 23.778], [4.146, 8.167, 15.236], [2.019, 6.011, 23.824], [2.007, 3.198, 23.767], [5.519, 9.813, 22.296], [0.382, 8.162, 19.565], [9.015, 0.753, 23.826], [3.768, 0.428, 22.006], [5.524, 8.449, 23.776], [7.298, 2.927, 19.714], [5.559, 0.298, 18.607], [5.518, 4.562, 22.309], [10.062, 9.238, 17.838], [3.778, 2.846, 19.752], [4.018, 6.782, 18.114], [3.048, 6.387, 15.019], [5.51, 0.753, 23.824], [9.048, 1.346, 15.788], [3.882, 9.619, 18.227], [7.263, 1.899, 23.408], [5.493, 1.748, 20.034], [9.014, 9.812, 22.299], [1.609, 7.672, 14.768], [9.022, 6.006, 23.83], [3.773, 3.149, 21.82], [7.203, 4.28, 18.141], [3.771, 5.675, 22.016], [2.191, 0.386, 18.037], [9.151, 6.983, 19.571], [2.101, 7.107, 20.074], [10.257, 4.004, 17.856], [9.006, 3.196, 23.784], [7.261, 3.146, 21.823], [2.017, 9.817, 22.293], [9.001, 9.522, 20.166], [0.265, 5.674, 22.015], [3.803, 8.168, 19.676], [1.71, 9.753, 16.364], [0.183, 2.896, 19.68], [9.013, 4.267, 20.121], [5.555, 7.074, 20.114], [9.359, 6.569, 16.429], [10.49, 2.636, 16.32], [8.993, 1.728, 20.018], [0.263, 8.398, 21.815], [7.271, 7.153, 23.408], [0.081, 8.12, 16.198], [7.273, 8.397, 21.818], [8.79, 10.28, 12.302], [5.57, 4.276, 20.23], [7.226, 1.513, 18.175], [4.078, 0.655, 15.033], [2.249, 5.641, 18.437], [2.767, 9.642, 14.638], [1.641, 0.483, 13.636], [1.829, 9.662, 19.798], [3.777, 9.223, 12.744], [7.087, 6.792, 18.087], [1.846, 2.043, 16.475], [8.815, 5.595, 18.091], [5.528, 8.047, 13.696], [0.99, 7.17, 17.82], [3.564, 3.149, 16.446], [2.546, 5.055, 16.361], [5.582, 5.597, 18.664], [4.633, 6.049, 13.716], [4.087, 4.552, 12.489], [2.037, 1.812, 19.643], [7.832, 0.623, 14.403], [0.123, 3.887, 14.759]]}, "structure_after_r2SCAN": {"cell_angstrom": [10.5, 10.5, 29.0], "elements": "O O O O O O Si Si Si O O O Si O Si Si Si Si O O O O O Si O O O Si O O Si O O O Si O O O Si O O Si O O O O O Si Si O Si O O O O O Si O O Si O Si O Si Si Si O O Si O O O O Hf Hf O Hf Hf O O Hf O O O Hf O O O O O O O Hf O Hf O O O O O Hf Hf O O O Hf Hf Hf O Hf O Hf O O O Hf O Hf O O O O O Hf O O O O O Hf O O Hf O Hf O O O Hf O O Hf Hf O O O O O In Sn O O O O O Sn In O In O Sn O Sn O In O", "tags": "1100110000001101000110000111010110110110110000010000101110000101010101111222211212222121212221212122212221121111211212122121111222121111111122121111111111111111111111", "positions_angstrom": [[0.172, 5.561, 12.249], [3.514, 5.355, 10.81], [2.245, 6.961, 5.954], [9.739, 0.756, 5.168], [2.049, 1.065, 10.978], [7.509, 10.513, 9.848], [4.377, 3.445, 6.736], [8.325, 4.834, 6.516], [2.793, 5.748, 6.883], [3.972, 4.904, 6.104], [1.731, 2.239, 8.806], [9.006, 8.667, 5.496], [4.516, 8.984, 11.234], [5.57, 6.072, 9.395], [6.05, 4.673, 8.744], [8.541, 0.844, 10.803], [5.438, 9.182, 6.572], [8.047, 7.608, 6.293], [8.058, 1.578, 6.939], [3.767, 2.236, 12.63], [8.918, 7.524, 12.4], [2.16, 9.079, 7.705], [0.265, 2.458, 6.744], [9.608, 6.411, 8.527], [4.755, 3.789, 8.296], [7.077, 3.928, 9.738], [9.64, 9.484, 14.32], [0.989, 1.058, 9.774], [3.973, 8.956, 5.897], [6.402, 1.585, 13.735], [6.451, 1.424, 6.816], [7.932, 2.205, 11.472], [2.395, 5.078, 13.46], [10.213, 9.863, 7.375], [9.25, 6.075, 11.69], [1.281, 3.084, 12.308], [1.187, 9.284, 5.297], [5.88, 8.215, 11.644], [4.855, 1.963, 13.926], [9.506, 5.06, 7.629], [9.384, 6.23, 10.096], [0.909, 4.427, 13.115], [5.422, 9.258, 8.215], [1.712, 4.614, 7.354], [3.032, 2.526, 6.622], [6.487, 8.022, 6.166], [5.645, 2.652, 6.104], [4.001, 6.464, 9.696], [9.346, 2.083, 6.078], [3.34, 6.514, 8.195], [2.411, 8.58, 6.169], [6.914, 4.845, 7.363], [3.69, 7.944, 10.291], [8.411, 7.38, 7.902], [0.814, 9.913, 9.61], [9.917, 1.407, 10.108], [2.187, 1.733, 12.409], [0.404, 7.352, 8.298], [8.251, 6.157, 5.579], [1.647, 2.975, 7.377], [6.047, 0.08, 6.013], [8.732, 8.996, 13.048], [5.942, 1.275, 8.349], [7.279, 3.69, 11.319], [10.173, 9.781, 5.754], [5.97, 10.434, 9.242], [8.738, 3.546, 5.594], [4.905, 10.369, 10.453], [0.667, 8.96, 8.319], [5.861, 3.759, 12.046], [7.3, 9.201, 13.87], [4.697, 3.53, 14.48], [2.03, 4.893, 19.742], [2.082, 5.263, 21.976], [9.079, 5.256, 21.982], [0.33, 1.121, 21.685], [0.335, 7.846, 23.078], [7.37, 8.796, 19.356], [5.646, 10.223, 19.881], [7.333, 6.372, 21.698], [8.91, 0.922, 18.158], [7.333, 1.123, 21.691], [5.584, 6.702, 23.509], [0.314, 3.843, 21.494], [3.831, 2.593, 23.077], [0.249, 1.867, 17.918], [2.08, 1.453, 23.494], [4.248, 4.751, 17.864], [5.578, 3.891, 23.462], [4.045, 2.191, 17.635], [2.09, 9.146, 23.441], [3.849, 9.095, 21.489], [0.326, 2.594, 23.076], [8.178, 4.897, 11.97], [3.84, 7.848, 23.077], [7.209, 10.158, 17.808], [9.085, 9.143, 23.454], [4.106, 8.387, 15.133], [2.086, 6.706, 23.5], [2.073, 3.893, 23.444], [5.585, 10.508, 21.973], [0.404, 8.809, 19.319], [9.081, 1.448, 23.502], [3.834, 1.123, 21.683], [5.59, 9.144, 23.452], [7.34, 3.562, 19.396], [5.619, 0.94, 18.294], [5.584, 5.257, 21.985], [10.025, 9.771, 17.56], [3.875, 3.503, 19.449], [4.043, 7.371, 17.869], [2.91, 6.744, 14.722], [5.576, 1.448, 23.5], [9.102, 1.605, 15.923], [3.966, 10.218, 17.942], [7.329, 2.594, 23.084], [5.557, 2.398, 19.736], [9.08, 10.507, 21.975], [1.538, 8.127, 14.532], [9.088, 6.701, 23.506], [3.839, 3.844, 21.496], [7.259, 4.9, 17.83], [3.837, 6.37, 21.692], [2.288, 0.961, 17.764], [9.183, 7.643, 19.341], [2.149, 7.755, 19.809], [10.36, 4.473, 17.572], [9.072, 3.891, 23.46], [7.327, 3.841, 21.499], [2.083, 10.512, 21.969], [9.031, 10.207, 19.841], [0.331, 6.369, 21.692], [3.86, 8.791, 19.393], [1.754, 10.169, 16.218], [0.297, 3.463, 19.398], [9.094, 4.96, 19.761], [5.628, 7.73, 19.802], [9.408, 7.007, 16.189], [10.542, 3.049, 16.125], [9.045, 2.409, 19.649], [0.329, 9.094, 21.492], [7.337, 7.848, 23.084], [0.085, 8.606, 16.02], [7.339, 9.092, 21.494], [8.855, 10.291, 12.038], [5.622, 4.948, 19.913], [7.246, 2.164, 17.871], [4.206, 0.872, 14.915], [2.293, 6.258, 18.2], [2.828, 9.93, 14.525], [1.699, 0.75, 13.558], [1.889, 10.296, 19.513], [3.769, 9.329, 12.662], [7.176, 7.42, 17.796], [1.918, 2.516, 16.154], [8.896, 6.165, 17.92], [5.546, 8.171, 13.648], [0.957, 7.695, 17.622], [3.584, 3.715, 16.178], [2.442, 5.542, 16.158], [5.656, 6.245, 18.345], [4.646, 6.244, 13.678], [4.219, 4.645, 12.537], [2.161, 2.444, 19.36], [7.951, 0.629, 14.597], [0.075, 4.068, 14.431]]}, "run_times": ["melt and quench of 2 cells with the learned potential PET-MAD, 64 runs (166 atoms): 2,500 to 6,075 s each on 4 vCPUs (AMD EPYC, Intel Xeon).", "r²SCAN relaxation, 127 runs (166 atoms): 131 to 1,155 s each on 16 vCPUs (AMD EPYC, Intel Xeon).", "HSE06 single point, 4 runs (166 atoms): 437 to 1,219 s each on 16 vCPUs (AMD EPYC, Intel Xeon)."]}